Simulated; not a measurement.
{"formula": "NiSbO(PO4)2", "space_group": "Pnma", "property": "Bader charges", "method": {"name": "r²SCAN+U (U = 2.4 eV on Ni), with Bader's analysis of the density", "program": "our DFT code", "known_error": "In our tests on over 100 crystals, our DFT code's and VASP's mean charges of an element differed by 0.01 e in the median, and by about 0.3 e at most, in perchlorates, where our DFT code's match a calculation with all the electrons."}, "notes": ["Sites are numbered by element in the order of the structure's list, and are given only where an element's atoms differ by 0.05 e or more.", "A Bader charge is not an oxidation state: in a salt it's usually smaller, and in an alloy it also counts how the atoms share the space.", "Our own script averages the atoms' charges, and gives any maximum of the density on a bond between two like atoms of a non-metal or metalloid to those atoms.", "The values leave out spin–orbit coupling.", "The remaining notes are on the crystal's structure and ground state.", "In our tests on oxides, the gap in r²SCAN with a U missed measured ones by 0.5 eV on average, and was about as often too wide as too narrow.", "r²SCAN+U can choose the wrong magnetic order, or give one to a crystal that really has none."], "values": {"mean_charges_e": {"Ni": 1.58, "Sb": 3.2, "P": 3.88, "O": -1.39}, "charges_of_unlike_sites_e": {"P1": 3.85, "P2": 3.92, "O1": -1.51, "O2": -1.12, "O3": -1.4, "O4": -1.41, "O5": -1.46, "O6": -1.47, "O7": -1.36}, "mean_basin_volumes_Å3": {"Ni": 7.8, "Sb": 8.8, "P": 2.8, "O": 15.6}}, "structure": {"cell": {"a": 13.649, "b": 6.31, "c": 7.776}, "sites": [["Ni", "4a", 0, 0, 0], ["Sb", "4c", 0.1218, 0.25, 0.3399], ["P", "4c", 0.3112, 0.25, 0.4228], ["P", "4c", 0.4428, 0.25, 0.8439], ["O", "4c", 0.0085, 0.25, 0.4977], ["O", "4c", 0.0357, 0.25, 0.1439], ["O", "4c", 0.2163, 0.25, 0.5381], ["O", "4c", 0.2584, 0.25, 0.242], ["O", "4c", 0.5002, 0.25, 0.676], ["O", "8d", 0.1268, 0.5596, 0.3513], ["O", "8d", 0.1307, 0.5466, 0.9511]], "relaxed_in": "r²SCAN+U (U = 2.4 eV on Ni)", "starting_structure": "a calculated one from the Alexandria database"}, "ground_state": {"method": "r²SCAN+U", "program": "our DFT code", "energy_above_hull_meV_per_atom": 109, "magnetic_order": "antiferromagnetic"}, "notes_on_the_results": {"notes": ["The basins leave out 3% of the cell, where the density is under 0.001 electrons per bohr³."]}, "run_times": {"this_property": ["Our DFT code, r²SCAN+U single point with Bader charges (52 atoms, 72 k-points, spin-polarised): 3.2 min on 16 vCPUs (AMD EPYC)."]}}